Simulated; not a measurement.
{"formula": "Na3Ca(CO3)(PO4)", "space_group": "P2_1/m", "property": "band gap", "method": {"name": "HSE06, without phonons or spin–orbit coupling, but for the values that name the coupling", "program": "dft"}, "notes": ["Coordinates of k are in the reciprocal axes of the conventional cell."], "caution": "The crystal's structure or ground state is in some doubt; see the notes after the results.", "values": {"band_gap_eV": 6.2, "gap_type": "indirect, but nearly direct", "valence_top_at": "zone-boundary point k = (0, 0, 0.5)", "conduction_bottom_at": "Γ", "least_direct_gap_eV": 6.22, "least_direct_gap_at": "Γ", "band_gap_with_spin_orbit_eV": 6.2}, "structure": {"cell": {"a": 5.075, "b": 6.999, "c": 9.154, "beta": 90.54}, "sites": [["Na", "2e", 0.2394, 0.25, 0.4165], ["Na", "4f", 0.2405, 0.5018, 0.7503], ["Ca", "2e", 0.7665, 0.25, 0.8681], ["C", "2e", 0.7413, 0.25, 0.5611], ["P", "2e", 0.311, 0.25, 0.0965], ["O", "2e", 0.2234, 0.25, 0.9335], ["O", "2e", 0.5282, 0.25, 0.637], ["O", "2e", 0.6155, 0.25, 0.0994], ["O", "2e", 0.7286, 0.25, 0.4209], ["O", "2e", 0.9678, 0.25, 0.6266], ["O", "4f", 0.2113, 0.0724, 0.1789]], "relaxed_in": "r²SCAN", "starting_structure": "a calculated one from the Materials Project"}, "ground_state": {"method": "r²SCAN", "program": "dft", "energy_above_hull_meV_per_atom": 0, "band_gap_eV": 5.01, "magnetic_order": "none"}, "notes_on_the_results": {"notes": ["Spin–orbit coupling doesn't change the gap in r²SCAN on this structure, and so is taken not to change HSE06's.", "The remaining notes are on the crystal's structure and ground state.", "Learned potentials relaxed some other structures of this formula and put them higher, and DFT didn't calculate them, so one may still be lower."], "on_the_method": {"known_error": "In our tests on 19 crystals other than halides to which it gave over 6 eV, HSE06 missed the measured gap, mostly an edge of absorption, by 0.65 eV on average, and was usually too narrow."}}, "run_times": {"this_property": ["HSE06 single point with band energies (26 atoms, 16 k-points, bands at 4 k-points): 28 s on 16 vCPUs (Intel Xeon).", "r²SCAN+SOC single point with band energies (26 atoms, 36 k-points, with a search for the band edges over many further k-points): 26 s on 16 vCPUs (Intel Xeon).", "Together these used 14 vCPU-minutes.", "Of these, the runs added for a study of the band edges with spin–orbit coupling (methods run: r²SCAN+SOC) used 6.9 vCPU-minutes.", "A calculation may also rest on runs that weren't added for it."]}}